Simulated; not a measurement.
{"series": "RuO(EtCp)* → RuO* + (EtCp)* (EtCp is ethylcyclopentadienyl, C7H9), on the clean faces of conductors", "what_changes": "the face", "about": "These values are gathered from the members' own records, and the series may have further members that aren't given here. A pair of members is compared in the methods that have both. The methods disagree on it if two put it in opposite orders, each by more than any stated margin, and it's otherwise too close to tell if one is within that margin. Signs are counted likewise. A percentage is null where the mean size is within the margin. Agreement between methods doesn't show that they're right.", "quantities": [{"quantity": "the reaction's energy, in eV", "methods_and_checks": ["Plane-wave PAW DFT. rev-vdW-DF2 made the structures and vibrations, from starts that learned potentials proposed, and r²SCAN+rVV10, optB88-vdW and RPBE are single points on those structures. optB88-vdW is close kin to rev-vdW-DF2, so their agreement shows little, and RPBE has no dispersion, so it binds large fragments too weakly. A star marks what is adsorbed. Each fragment is alone in its cell on a clean face, where a film that grows is crowded and rough. Energies are electronic, with no zero-point energy unless they say so. Against 9 binding energies of H, O and small molecules on Ru, Rh and Ir, derived from measurements, the mean absolute error was 0.33 eV (29% of the mean size) in rev-vdW-DF2, 0.49 (43%) in r²SCAN+rVV10, 0.33 (29%) in optB88-vdW and 0.29 (25%) in RPBE. In rev-vdW-DF2, all of them were too strong. RPBE's error is mostly that of NH₃ and two alkanes, which it binds too weakly or not at all. In rev-vdW-DF2, 7 differences between them of over 0.2 eV (0.61 on average) were 25% off, and 100% had the right sign. So rev-vdW-DF2 missed our pass mark (0.2 eV and 25%, with differences under 50% off and 85% right in sign). Trends between faces are barely tested. No measured case had a halogen, a precursor or a large ligand, or was on Mo or a compound. In all 26 whole reactions that were checked against tabulated enthalpies (of metal halides, carbonyls and RuO₄), all four methods put the way from the gaseous precursor to the film too far uphill, by a mean 1.6 to 1.9 eV a molecule (47% to 57% of the mean size). Their spread doesn't show this error, and how it's shared among the steps is unknown."], "members": [{"member": "Ru(0001)", "rev-vdW-DF2": -0.11, "r²SCAN+rVV10": -0.11, "optB88-vdW": 0.04, "RPBE": 0.27}, {"member": "Ru(10-11)", "rev-vdW-DF2": -0.37, "r²SCAN+rVV10": -0.45, "optB88-vdW": -0.15, "RPBE": 0.37}, {"member": "Ru(10-15)", "note": "RuO(EtCp)* has a ring that lies on the slab, and holds its Ru by only one carbon, so it's well on the way to splitting.", "rev-vdW-DF2": -0.39, "r²SCAN+rVV10": -0.37, "optB88-vdW": -0.49, "RPBE": -0.63}], "agreement": {"margin": 0.05, "all methods but RPBE": {"on_each_member's_sign": {"agree": 2, "disagree": 0, "too_close_to_tell": 1}, "on_each_pair's_order": {"agree": 2, "disagree": 1}}, "all methods": {"on_each_member's_sign": {"agree": 1, "disagree": 2}, "on_each_pair's_order": {"agree": 1, "disagree": 2}}, "r²SCAN+rVV10 against rev-vdW-DF2": {"on_each_member's_sign": {"agree": 3, "disagree": 0}, "on_each_pair's_order": {"agree": 2, "disagree": 0, "too_close_to_tell": 1}, "mean_difference": -0.02, "mean_absolute_difference_as_percent_of_the_mean_size": 11.5, "mean_absolute_difference_in_changes_between_members_as_percent_of_their_mean_size": 35.7}, "optB88-vdW against rev-vdW-DF2": {"on_each_member's_sign": {"agree": 2, "disagree": 0, "too_close_to_tell": 1}, "on_each_pair's_order": {"agree": 2, "disagree": 0, "too_close_to_tell": 1}, "mean_difference": 0.09, "mean_absolute_difference_as_percent_of_the_mean_size": 54.0, "mean_absolute_difference_in_changes_between_members_as_percent_of_their_mean_size": 114.3}, "RPBE against rev-vdW-DF2": {"on_each_member's_sign": {"agree": 1, "disagree": 2}, "on_each_pair's_order": {"agree": 1, "disagree": 1, "too_close_to_tell": 1}, "mean_difference": 0.293, "mean_absolute_difference_as_percent_of_the_mean_size": 156.3, "mean_absolute_difference_in_changes_between_members_as_percent_of_their_mean_size": 350.0}}}, {"quantity": "the barrier, as the rise from the reactants to the highest of them, the top and the products, in eV", "methods_and_checks": ["Plane-wave PAW DFT. rev-vdW-DF2 made the structures and vibrations, from starts that learned potentials proposed, and r²SCAN+rVV10, optB88-vdW and RPBE are single points on those structures. optB88-vdW is close kin to rev-vdW-DF2, so their agreement shows little, and RPBE has no dispersion, so it binds large fragments too weakly. A star marks what is adsorbed. Each fragment is alone in its cell on a clean face, where a film that grows is crowded and rough. Energies are electronic, with no zero-point energy unless they say so. Against 15 barriers of small molecules on Ru, Rh, Ir and NiAl, derived from measurements (three are those of functionals that match molecular beams, one of them RPBE), the mean absolute error was 0.41 eV (46% of the mean size) in rev-vdW-DF2, 0.50 (55%) in r²SCAN+rVV10, 0.35 (39%) in optB88-vdW and 0.16 (18%) in RPBE. On average rev-vdW-DF2 put the 7 from the gas 0.56 eV (77%) too low, the 5 splittings on the surface 0.29 eV (31%) too low and the 3 recombinations 0.28 eV (22%) too high. In rev-vdW-DF2, 29 differences between them of over 0.2 eV (0.87 on average) were 58% off, and 86% had the right sign. So rev-vdW-DF2 missed our pass mark (0.2 eV and 25%, with differences under 50% off and 85% right in sign). RPBE met it. Trends between faces are barely tested. No measured case had a halogen, a precursor or a large ligand, or was on Mo or a silicide. In all 26 whole reactions that were checked against tabulated enthalpies (of metal halides, carbonyls and RuO₄), all four methods put the way from the gaseous precursor to the film too far uphill, by a mean 1.6 to 1.9 eV a molecule (47% to 57% of the mean size). Their spread doesn't show this error, and how it's shared among the steps is unknown."], "members": [{"member": "Ru(0001)", "rev-vdW-DF2": 1.12, "r²SCAN+rVV10": 1.14, "optB88-vdW": 1.25, "RPBE": 1.78}, {"member": "Ru(10-11)", "rev-vdW-DF2": 1.21, "r²SCAN+rVV10": 1.2, "optB88-vdW": 1.33, "RPBE": 1.85}, {"member": "Ru(10-15)", "note": "RuO(EtCp)* has a ring that lies on the slab, and holds its Ru by only one carbon, so it's well on the way to splitting. ", "rev-vdW-DF2": 0.33, "r²SCAN+rVV10": 0.39, "optB88-vdW": 0.13, "RPBE": 0.18}], "agreement": {"margin": 0.05, "all methods but RPBE": {"on_each_member's_sign": {"agree": 3, "disagree": 0}, "on_each_pair's_order": {"agree": 3, "disagree": 0}}, "all methods": {"on_each_member's_sign": {"agree": 3, "disagree": 0}, "on_each_pair's_order": {"agree": 3, "disagree": 0}}, "r²SCAN+rVV10 against rev-vdW-DF2": {"on_each_member's_sign": {"agree": 3, "disagree": 0}, "on_each_pair's_order": {"agree": 3, "disagree": 0}, "mean_difference": 0.0233, "mean_absolute_difference_as_percent_of_the_mean_size": 3.4, "mean_absolute_difference_in_changes_between_members_as_percent_of_their_mean_size": 8.0}, "optB88-vdW against rev-vdW-DF2": {"on_each_member's_sign": {"agree": 3, "disagree": 0}, "on_each_pair's_order": {"agree": 3, "disagree": 0}, "mean_difference": 0.0167, "mean_absolute_difference_as_percent_of_the_mean_size": 16.9, "mean_absolute_difference_in_changes_between_members_as_percent_of_their_mean_size": 37.5}, "RPBE against rev-vdW-DF2": {"on_each_member's_sign": {"agree": 3, "disagree": 0}, "on_each_pair's_order": {"agree": 3, "disagree": 0}, "mean_difference": 0.383, "mean_absolute_difference_as_percent_of_the_mean_size": 54.5, "mean_absolute_difference_in_changes_between_members_as_percent_of_their_mean_size": 92.0}}}]}